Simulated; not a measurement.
{"formula": "Sr2Pt3AuIn4", "space_group": "P-4m2", "property": "Mössbauer parameters", "of": {"nucleus": "197Au"}, "method": {"name": "r²SCAN", "program": "dft", "known_error": "Those of linear gold(I) were 11 to 38% too small, and those of square-planar gold(III) up to 1.9 mm/s off, most of all where the measured one is near zero."}, "notes": ["Spin–orbit coupling is left out, which can move the gradients at and beside Pt, Au and In. In our tests it moved some heavy elements' by next to nothing, and Bi's in Bi₂Se₃ by over half.", "The line was fitted to shifts from −1.47 to +2.45 mm/s, so one outside that range may be further off."], "values": {"sites": {"Au": {"isomer_shift_mm_per_s": null, "quadrupole_splitting_mm_per_s": 2.05, "Vzz_1e21_V_per_m2": 19.3, "asymmetry": 0, "Vzz_axis": "along c"}}}, "structure": {"cell": {"a": 4.801, "c": 10.369}, "sites": [["Sr", "2g", 0, 0.5, 0.2387], ["Pt", "1a", 0, 0, 0], ["Pt", "2g", 0, 0.5, 0.6229], ["Au", "1b", 0.5, 0.5, 0], ["In", "1c", 0.5, 0.5, 0.5], ["In", "1d", 0, 0, 0.5], ["In", "2g", 0, 0.5, 0.8761]], "relaxed_in": "r²SCAN", "starting_structure": "a calculated one from the Alexandria database"}, "ground_state": {"method": "r²SCAN", "program": "dft", "energy_above_hull_meV_per_atom": 33, "magnetic_order": "none"}, "notes_on_the_results": {"notes": ["The parameters are for atoms at rest. Velocities are for the γ ray of 77.3 keV. The splitting has the sign of eQVzz, for the ground level's tabulated quadrupole moment Q of +547 mb (Stone, IAEA, INDC(NDS)-0833, 2021).", "At Au the isomer shift comes out as +4.13 mm/s.", "By Löwdin's projections in the DFT code, Au's d orbitals hold 9.66 electrons, and dxy + dx²−y² − (dxz + dyz)/2 − dz² is −0.01, with z along the axis of Vzz. These counts move charge from anions to cations, so they compare only between sites with like neighbours, and to about 0.03 electron. A positive imbalance makes Vzz more positive, but uneven p orbitals, which aren't counted, often outweigh it.", "The isomer shift is against a source in Pt, from the density at the nucleus by a straight line that is fitted to the measured shifts of 12 sites. It misses those by nearly a fifth of their range, so the shift isn't given as a value."]}, "run_times": {"this_property": ["r²SCAN single point with electric field gradients (10 atoms, 1,620 k-points): 3.5 min on 4 vCPUs (Intel Xeon).", "r²SCAN single point with electric field gradients on a coarser k-mesh as a check (10 atoms, 768 k-points): 65 s on 4 vCPUs (Intel Xeon).", "r²SCAN single point (10 atoms, 384 k-points): 58 s on 4 vCPUs (AMD EPYC).", "Together these used 22 vCPU-minutes."]}}